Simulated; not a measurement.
{"formula": "As4O6", "space_group": "Fd-3m", "property": "spin–orbit splittings at the band edges", "method": {"name": "r²SCAN with spin–orbit coupling", "program": "dft", "known_error": "In our tests on 11 semiconductors with no atom heavier than tellurium, r²SCAN's split-off energies were typically 5% under the measured ones (in Carrier and Wei, arXiv:cond-mat/0403409), while its gaps are usually too narrow, and its spin splittings have had only one test against measurement (Sakano et al., arXiv:1205.3005)."}, "notes": ["The bands, and so the gap, were made self-consistent with spin–orbit coupling, with no atom moved.", "The crystal has an inversion, which with time reversal keeps every level twofold, so no band's spins are split.", "Coordinates of k are in the reciprocal axes of the conventional cell.", "The remaining notes are on the crystal's structure and ground state.", "A real form can lie above another if it is made at high pressure or temperature. DFT can also misrank two forms, as r²SCAN puts rutile above anatase, and hcp Co above bcc.", "In a crystal of molecules, the gap in r²SCAN+rVV10 was typically 35 to 45% narrower than by G₀W₀ in our tests."], "caution": "The crystal's structure or ground state is in some doubt; see the notes after the results.", "structure": {"origin_choice": 2, "cell": {"a": 10.925}, "sites": [["As", "32e", 0.2299, 0.2299, 0.2299], ["O", "48f", 0.3018, 0.125, 0.125]], "relaxed_in": "r²SCAN+rVV10", "starting_structure": "a measured one from the Crystallography Open Database"}, "values": {"r²SCAN_gap_without_the_coupling_eV": 4.56, "r²SCAN_gap_with_the_coupling_eV": 4.55, "valence_top_at": "X", "conduction_bottom_at": "near k = (0.33, 0, 0)", "valence_spin_splitting_meV": 0, "valence_spin_splitting_coefficient_α_eV_Å": 0, "conduction_spin_splitting_meV": 0, "conduction_spin_splitting_coefficient_α_eV_Å": 0}, "measured": ["Measured: band gap 4.0 eV (senarmontite type)."], "ground_state": {"method": "r²SCAN+rVV10", "program": "dft", "energy_above_hull_meV_per_atom": 8, "magnetic_order": "none"}, "notes_on_the_results": {"notes": ["Without the coupling, neither edge is a threefold level that lies clear of the other bands, so no split-off energy is given.", "The remaining notes are on the crystal's structure and ground state.", "The crystal lies 8 meV per atom above another structure of this formula, a measured one (COD 9009693) in space group P2_1/c, whose strongest bonds, judged by their lengths, form layers."]}, "run_times": {"this_property": ["r²SCAN single point, 2 runs (20 atoms): 6 s (3×3×3 k-mesh) and 12 s (5×5×5 k-mesh) on 4 vCPUs (Intel Xeon).", "r²SCAN single point with band energies (20 atoms, 3×3×3 k-mesh, bands at 22 k-points): 7 s on 16 vCPUs (Intel Xeon).", "r²SCAN single point with band energies, 2 runs (20 atoms, 3×3×3 k-mesh): 6 s (bands at 15 k-points) and 11 s (bands at 6 k-points) on 4 vCPUs (Intel Xeon).", "r²SCAN+SOC single point with band energies (20 atoms, 3×3×3 k-mesh, with a search for the band edges over many further k-points): 11 s on 16 vCPUs (AMD EPYC).", "Together these used 7.1 vCPU-minutes."]}}